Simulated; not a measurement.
{"series": "On surfaces of Al₂O₃ that end in a halide, HBr hands one Br to a metal atom, and leaves with one of the surface's halogen atoms", "what_changes": "the face or the site", "about": "These values are gathered from the members' own records, and the series may have further members that aren't given here. A pair of members is compared in the methods that have both. The methods disagree on it if two put it in opposite orders, each by more than any stated margin, and it's otherwise too close to tell if one is within that margin. Signs are counted likewise. A percentage is null where the mean size is within the margin. Agreement between methods doesn't show that they're right.", "quantities": [{"quantity": "the barrier from the lowest earlier minimum on the surface to the saddle, in eV", "methods_and_checks": ["A model of a step in thermal atomic layer etching. Materials and reagents are varied systematically, so this pair needn't be a known or workable etch. A star marks what is bound to the surface. Each gas is the one written molecule, though some would condense or form dimers, as those of Al and Ga do strongly. Plane-wave PAW DFT on slabs in the DFT code, with no zero-point terms. A learned potential proposed the structures, r²SCAN+rVV10 converged them, and any other method is a single point on those. This sort missed our check against the temperatures at which chlorosilanes begin to exchange Cl for F on fluoride powders, which tests only an order. Over 14 cases, the path's highest point over the free reagent in r²SCAN+rVV10 put 16 of 22 like pairs (73%) in the measured order, where the mark was 75% and chance gives 50%. No other reagent or sort of surface was tested. Si(CH₃)₄, which doesn't react, lay above SiCl₄ on 5 of the 5 fluorides that have both values, where the mark was 5 of 6. No single step's measured barrier was found. RPBE has no dispersion term, so can put a state that dispersion binds, as it does a large adsorbed molecule, far too high. The methods' agreement is therefore also counted without it. A search with twice the effort and another seed led DFT to a highest saddle or a product over 0.1 eV lower in 8 of 28 repeated cases (by up to 1.19 eV), and to another sort of outcome in 3. On bare oxides alone, it found a lower one in 4 of 7. "], "members": [{"member": "amorphous Al₂O₃ with 7.2 F per nm²", "note": "F* + HBr → Br* + HF. H goes to a terminal F of the same Al atom. It's on the prepared surface, which can rebuild to a lower form. Its own record lists a doubt. It counts from the gas bound at another site.", "r²SCAN+rVV10": 0.76, "HSE06-D3(BJ)": 0.76, "rev-vdW-DF2": 0.75, "RPBE": 0.67, "ωB97M-V": 0.9}, {"member": "fluorinated α-Al₂O₃(0001), with 10.2 F per nm²", "note": "F* + HBr → Br* + HF. H goes to a terminal F of the same Al atom. It's on the prepared surface, which can rebuild to a lower form. No path was found."}, {"member": "fluorinated α-Al₂O₃(0001), with 15.3 F per nm²", "note": "F* + HBr → Br* + HF. H goes to a bridging F of the same Al atom. A learned potential found a lower route with no saddle. Its own record lists a doubt.", "r²SCAN+rVV10": 3.45, "HSE06-D3(BJ)": 3.38, "rev-vdW-DF2": 3.42, "RPBE": 3.73, "ωB97M-V": 3.49}], "agreement": {"margin": 0.03, "all methods but RPBE": {"on_each_member's_sign": {"agree": 2, "disagree": 0}, "on_each_pair's_order": {"agree": 1, "disagree": 0}}, "all methods": {"on_each_member's_sign": {"agree": 2, "disagree": 0}, "on_each_pair's_order": {"agree": 1, "disagree": 0}}, "HSE06-D3(BJ) against r²SCAN+rVV10": {"on_each_member's_sign": {"agree": 2, "disagree": 0}, "on_each_pair's_order": {"agree": 1, "disagree": 0}, "mean_difference": -0.035, "mean_absolute_difference_as_percent_of_the_mean_size": 1.7, "mean_absolute_difference_in_changes_between_members_as_percent_of_their_mean_size": 2.6}, "rev-vdW-DF2 against r²SCAN+rVV10": {"on_each_member's_sign": {"agree": 2, "disagree": 0}, "on_each_pair's_order": {"agree": 1, "disagree": 0}, "mean_difference": -0.02, "mean_absolute_difference_as_percent_of_the_mean_size": 1.0, "mean_absolute_difference_in_changes_between_members_as_percent_of_their_mean_size": 0.7}, "ωB97M-V against r²SCAN+rVV10": {"on_each_member's_sign": {"agree": 2, "disagree": 0}, "on_each_pair's_order": {"agree": 1, "disagree": 0}, "mean_difference": 0.09, "mean_absolute_difference_as_percent_of_the_mean_size": 4.3, "mean_absolute_difference_in_changes_between_members_as_percent_of_their_mean_size": 3.7}, "RPBE against r²SCAN+rVV10": {"on_each_member's_sign": {"agree": 2, "disagree": 0}, "on_each_pair's_order": {"agree": 1, "disagree": 0}, "mean_difference": 0.095, "mean_absolute_difference_as_percent_of_the_mean_size": 8.8, "mean_absolute_difference_in_changes_between_members_as_percent_of_their_mean_size": 13.8}}}, {"quantity": "the largest rise on the whole way from the reactants to the products, any desorption included, in eV", "methods_and_checks": ["A model of a step in thermal atomic layer etching. Materials and reagents are varied systematically, so this pair needn't be a known or workable etch. A star marks what is bound to the surface. Each gas is the one written molecule, though some would condense or form dimers, as those of Al and Ga do strongly. Plane-wave PAW DFT on slabs in the DFT code, with no zero-point terms. A learned potential proposed the structures, r²SCAN+rVV10 converged them, and any other method is a single point on those. This sort missed our check against the temperatures at which chlorosilanes begin to exchange Cl for F on fluoride powders, which tests only an order. Over 14 cases, the path's highest point over the free reagent in r²SCAN+rVV10 put 16 of 22 like pairs (73%) in the measured order, where the mark was 75% and chance gives 50%. No other reagent or sort of surface was tested. Si(CH₃)₄, which doesn't react, lay above SiCl₄ on 5 of the 5 fluorides that have both values, where the mark was 5 of 6. No single step's measured barrier was found. RPBE has no dispersion term, so can put a state that dispersion binds, as it does a large adsorbed molecule, far too high. The methods' agreement is therefore also counted without it. A search with twice the effort and another seed led DFT to a highest saddle or a product over 0.1 eV lower in 8 of 28 repeated cases (by up to 1.19 eV), and to another sort of outcome in 3. On bare oxides alone, it found a lower one in 4 of 7. "], "members": [{"member": "amorphous Al₂O₃ with 7.2 F per nm²", "note": "F* + HBr → Br* + HF. H goes to a terminal F of the same Al atom. It's on the prepared surface, which can rebuild to a lower form. Its own record lists a doubt. It counts from the gas bound at another site. ", "r²SCAN+rVV10": 0.85, "HSE06-D3(BJ)": 0.76, "rev-vdW-DF2": 0.8, "RPBE": 0.67, "ωB97M-V": 0.9}, {"member": "fluorinated α-Al₂O₃(0001), with 10.2 F per nm²", "note": "F* + HBr → Br* + HF. H goes to a terminal F of the same Al atom. It's on the prepared surface, which can rebuild to a lower form. No path was found."}, {"member": "fluorinated α-Al₂O₃(0001), with 15.3 F per nm²", "note": "F* + HBr → Br* + HF. H goes to a bridging F of the same Al atom. A learned potential found a lower route with no saddle. Its own record lists a doubt.", "r²SCAN+rVV10": 3.45, "HSE06-D3(BJ)": 3.38, "rev-vdW-DF2": 3.42, "RPBE": 3.8, "ωB97M-V": 3.49}], "agreement": {"margin": 0.03, "all methods but RPBE": {"on_each_member's_sign": {"agree": 2, "disagree": 0}, "on_each_pair's_order": {"agree": 1, "disagree": 0}}, "all methods": {"on_each_member's_sign": {"agree": 2, "disagree": 0}, "on_each_pair's_order": {"agree": 1, "disagree": 0}}, "HSE06-D3(BJ) against r²SCAN+rVV10": {"on_each_member's_sign": {"agree": 2, "disagree": 0}, "on_each_pair's_order": {"agree": 1, "disagree": 0}, "mean_difference": -0.08, "mean_absolute_difference_as_percent_of_the_mean_size": 3.7, "mean_absolute_difference_in_changes_between_members_as_percent_of_their_mean_size": 0.8}, "rev-vdW-DF2 against r²SCAN+rVV10": {"on_each_member's_sign": {"agree": 2, "disagree": 0}, "on_each_pair's_order": {"agree": 1, "disagree": 0}, "mean_difference": -0.04, "mean_absolute_difference_as_percent_of_the_mean_size": 1.9, "mean_absolute_difference_in_changes_between_members_as_percent_of_their_mean_size": 0.8}, "ωB97M-V against r²SCAN+rVV10": {"on_each_member's_sign": {"agree": 2, "disagree": 0}, "on_each_pair's_order": {"agree": 1, "disagree": 0}, "mean_difference": 0.045, "mean_absolute_difference_as_percent_of_the_mean_size": 2.1, "mean_absolute_difference_in_changes_between_members_as_percent_of_their_mean_size": 0.4}, "RPBE against r²SCAN+rVV10": {"on_each_member's_sign": {"agree": 2, "disagree": 0}, "on_each_pair's_order": {"agree": 1, "disagree": 0}, "mean_difference": 0.085, "mean_absolute_difference_as_percent_of_the_mean_size": 12.3, "mean_absolute_difference_in_changes_between_members_as_percent_of_their_mean_size": 20.4}}}, {"quantity": "the saddle's energy from the gas, in eV", "methods_and_checks": ["A model of a step in thermal atomic layer etching. Materials and reagents are varied systematically, so this pair needn't be a known or workable etch. A star marks what is bound to the surface. Each gas is the one written molecule, though some would condense or form dimers, as those of Al and Ga do strongly. Plane-wave PAW DFT on slabs in the DFT code, with no zero-point terms. A learned potential proposed the structures, r²SCAN+rVV10 converged them, and any other method is a single point on those. This sort missed our check against the temperatures at which chlorosilanes begin to exchange Cl for F on fluoride powders, which tests only an order. Over 14 cases, the path's highest point over the free reagent in r²SCAN+rVV10 put 16 of 22 like pairs (73%) in the measured order, where the mark was 75% and chance gives 50%. No other reagent or sort of surface was tested. Si(CH₃)₄, which doesn't react, lay above SiCl₄ on 5 of the 5 fluorides that have both values, where the mark was 5 of 6. No single step's measured barrier was found. RPBE has no dispersion term, so can put a state that dispersion binds, as it does a large adsorbed molecule, far too high. The methods' agreement is therefore also counted without it. A search with twice the effort and another seed led DFT to a highest saddle or a product over 0.1 eV lower in 8 of 28 repeated cases (by up to 1.19 eV), and to another sort of outcome in 3. On bare oxides alone, it found a lower one in 4 of 7. "], "members": [{"member": "amorphous Al₂O₃ with 7.2 F per nm²", "note": "F* + HBr → Br* + HF. H goes to a terminal F of the same Al atom. It's on the prepared surface, which can rebuild to a lower form. Its own record lists a doubt.", "r²SCAN+rVV10": 0.16, "HSE06-D3(BJ)": 0.14, "rev-vdW-DF2": 0.21, "RPBE": 0.48, "ωB97M-V": 0.33}, {"member": "fluorinated α-Al₂O₃(0001), with 10.2 F per nm²", "note": "F* + HBr → Br* + HF. H goes to a terminal F of the same Al atom. It's on the prepared surface, which can rebuild to a lower form. No path was found."}, {"member": "fluorinated α-Al₂O₃(0001), with 15.3 F per nm²", "note": "F* + HBr → Br* + HF. H goes to a bridging F of the same Al atom. A learned potential found a lower route with no saddle. Its own record lists a doubt.", "r²SCAN+rVV10": 3.29, "HSE06-D3(BJ)": 3.17, "rev-vdW-DF2": 3.29, "RPBE": 3.8, "ωB97M-V": 3.34}], "agreement": {"margin": 0.03, "all methods but RPBE": {"on_each_member's_sign": {"agree": 2, "disagree": 0}, "on_each_pair's_order": {"agree": 1, "disagree": 0}}, "all methods": {"on_each_member's_sign": {"agree": 2, "disagree": 0}, "on_each_pair's_order": {"agree": 1, "disagree": 0}}, "HSE06-D3(BJ) against r²SCAN+rVV10": {"on_each_member's_sign": {"agree": 2, "disagree": 0}, "on_each_pair's_order": {"agree": 1, "disagree": 0}, "mean_difference": -0.07, "mean_absolute_difference_as_percent_of_the_mean_size": 4.1, "mean_absolute_difference_in_changes_between_members_as_percent_of_their_mean_size": 3.2}, "rev-vdW-DF2 against r²SCAN+rVV10": {"on_each_member's_sign": {"agree": 2, "disagree": 0}, "on_each_pair's_order": {"agree": 1, "disagree": 0}, "mean_difference": 0.025, "mean_absolute_difference_as_percent_of_the_mean_size": 1.4, "mean_absolute_difference_in_changes_between_members_as_percent_of_their_mean_size": 1.6}, "ωB97M-V against r²SCAN+rVV10": {"on_each_member's_sign": {"agree": 2, "disagree": 0}, "on_each_pair's_order": {"agree": 1, "disagree": 0}, "mean_difference": 0.11, "mean_absolute_difference_as_percent_of_the_mean_size": 6.4, "mean_absolute_difference_in_changes_between_members_as_percent_of_their_mean_size": 3.8}, "RPBE against r²SCAN+rVV10": {"on_each_member's_sign": {"agree": 2, "disagree": 0}, "on_each_pair's_order": {"agree": 1, "disagree": 0}, "mean_difference": 0.415, "mean_absolute_difference_as_percent_of_the_mean_size": 24.1, "mean_absolute_difference_in_changes_between_members_as_percent_of_their_mean_size": 6.1}}}, {"quantity": "the adsorption energy, in eV", "methods_and_checks": ["A model of a step in thermal atomic layer etching. Materials and reagents are varied systematically, so this pair needn't be a known or workable etch. A star marks what is bound to the surface. Each gas is the one written molecule, though some would condense or form dimers, as those of Al and Ga do strongly. Plane-wave PAW DFT on slabs in the DFT code, with no zero-point terms. A learned potential proposed the structures, r²SCAN+rVV10 converged them, and any other method is a single point on those. This sort missed our check against the temperatures at which chlorosilanes begin to exchange Cl for F on fluoride powders, which tests only an order. Over 14 cases, the path's highest point over the free reagent in r²SCAN+rVV10 put 16 of 22 like pairs (73%) in the measured order, where the mark was 75% and chance gives 50%. No other reagent or sort of surface was tested. Si(CH₃)₄, which doesn't react, lay above SiCl₄ on 5 of the 5 fluorides that have both values, where the mark was 5 of 6. No single step's measured barrier was found. RPBE has no dispersion term, so can put a state that dispersion binds, as it does a large adsorbed molecule, far too high. The methods' agreement is therefore also counted without it. A search with twice the effort and another seed led DFT to a highest saddle or a product over 0.1 eV lower in 8 of 28 repeated cases (by up to 1.19 eV), and to another sort of outcome in 3. On bare oxides alone, it found a lower one in 4 of 7. "], "members": [{"member": "amorphous Al₂O₃ with 7.2 F per nm²", "note": "F* + HBr → Br* + HF. It's on the prepared surface, which can rebuild to a lower form. Its own record lists a doubt.", "r²SCAN+rVV10": -0.6, "HSE06-D3(BJ)": -0.62, "rev-vdW-DF2": -0.53, "RPBE": -0.19, "ωB97M-V": -0.58}, {"member": "fluorinated α-Al₂O₃(0001), with 10.2 F per nm²", "note": "F* + HBr → Br* + HF. It's on the prepared surface, which can rebuild to a lower form. Its own record lists a doubt.", "r²SCAN+rVV10": -0.4, "HSE06-D3(BJ)": -0.39, "rev-vdW-DF2": -0.29, "RPBE": 0.2, "ωB97M-V": -0.33}, {"member": "fluorinated α-Al₂O₃(0001), with 15.3 F per nm²", "note": "F* + HBr → Br* + HF. Its own record lists a doubt.", "r²SCAN+rVV10": -0.15, "HSE06-D3(BJ)": -0.2, "rev-vdW-DF2": -0.13, "RPBE": 0.08, "ωB97M-V": -0.15}], "agreement": {"margin": 0.03, "all methods but RPBE": {"on_each_member's_sign": {"agree": 3, "disagree": 0}, "on_each_pair's_order": {"agree": 3, "disagree": 0}}, "all methods": {"on_each_member's_sign": {"agree": 1, "disagree": 2}, "on_each_pair's_order": {"agree": 2, "disagree": 1}}, "HSE06-D3(BJ) against r²SCAN+rVV10": {"on_each_member's_sign": {"agree": 3, "disagree": 0}, "on_each_pair's_order": {"agree": 3, "disagree": 0}, "mean_difference": -0.02, "mean_absolute_difference_as_percent_of_the_mean_size": 7.0, "mean_absolute_difference_in_changes_between_members_as_percent_of_their_mean_size": 13.3}, "rev-vdW-DF2 against r²SCAN+rVV10": {"on_each_member's_sign": {"agree": 3, "disagree": 0}, "on_each_pair's_order": {"agree": 3, "disagree": 0}, "mean_difference": 0.0667, "mean_absolute_difference_as_percent_of_the_mean_size": 17.4, "mean_absolute_difference_in_changes_between_members_as_percent_of_their_mean_size": 20.0}, "ωB97M-V against r²SCAN+rVV10": {"on_each_member's_sign": {"agree": 3, "disagree": 0}, "on_each_pair's_order": {"agree": 3, "disagree": 0}, "mean_difference": 0.03, "mean_absolute_difference_as_percent_of_the_mean_size": 7.8, "mean_absolute_difference_in_changes_between_members_as_percent_of_their_mean_size": 15.6}, "RPBE against r²SCAN+rVV10": {"on_each_member's_sign": {"agree": 1, "disagree": 2}, "on_each_pair's_order": {"agree": 2, "disagree": 1}, "mean_difference": 0.413, "mean_absolute_difference_as_percent_of_the_mean_size": 107.8, "mean_absolute_difference_in_changes_between_members_as_percent_of_their_mean_size": 82.2}}}, {"quantity": "the reaction energy, in eV", "methods_and_checks": ["A model of a step in thermal atomic layer etching. Materials and reagents are varied systematically, so this pair needn't be a known or workable etch. A star marks what is bound to the surface. Each gas is the one written molecule, though some would condense or form dimers, as those of Al and Ga do strongly. Plane-wave PAW DFT on slabs in the DFT code, with no zero-point terms. A learned potential proposed the structures, r²SCAN+rVV10 converged them, and any other method is a single point on those. This sort missed our check against the temperatures at which chlorosilanes begin to exchange Cl for F on fluoride powders, which tests only an order. Over 14 cases, the path's highest point over the free reagent in r²SCAN+rVV10 put 16 of 22 like pairs (73%) in the measured order, where the mark was 75% and chance gives 50%. No other reagent or sort of surface was tested. Si(CH₃)₄, which doesn't react, lay above SiCl₄ on 5 of the 5 fluorides that have both values, where the mark was 5 of 6. No single step's measured barrier was found. RPBE has no dispersion term, so can put a state that dispersion binds, as it does a large adsorbed molecule, far too high. The methods' agreement is therefore also counted without it. A search with twice the effort and another seed led DFT to a highest saddle or a product over 0.1 eV lower in 8 of 28 repeated cases (by up to 1.19 eV), and to another sort of outcome in 3. On bare oxides alone, it found a lower one in 4 of 7. "], "members": [{"member": "amorphous Al₂O₃ with 7.2 F per nm²", "note": "F* + HBr → Br* + HF. It's on the prepared surface, which can rebuild to a lower form. Its own record lists a doubt.", "r²SCAN+rVV10": 0.25, "HSE06-D3(BJ)": 0.09, "rev-vdW-DF2": 0.26, "RPBE": 0.32, "ωB97M-V": 0.21}, {"member": "fluorinated α-Al₂O₃(0001), with 10.2 F per nm²", "note": "F* + HBr → Br* + HF. It's on the prepared surface, which can rebuild to a lower form. Its own record lists a doubt.", "r²SCAN+rVV10": 0.2, "HSE06-D3(BJ)": 0.02, "rev-vdW-DF2": 0.2, "RPBE": 0.27, "ωB97M-V": 0.16}, {"member": "fluorinated α-Al₂O₃(0001), with 15.3 F per nm²", "note": "F* + HBr → Br* + HF. Its own record lists a doubt.", "r²SCAN+rVV10": 1.44, "HSE06-D3(BJ)": 1.17, "rev-vdW-DF2": 1.4, "RPBE": 1.62, "ωB97M-V": 1.33}], "agreement": {"margin": 0.03, "all methods but RPBE": {"on_each_member's_sign": {"agree": 2, "disagree": 0, "too_close_to_tell": 1}, "on_each_pair's_order": {"agree": 3, "disagree": 0}}, "all methods": {"on_each_member's_sign": {"agree": 2, "disagree": 0, "too_close_to_tell": 1}, "on_each_pair's_order": {"agree": 3, "disagree": 0}}, "HSE06-D3(BJ) against r²SCAN+rVV10": {"on_each_member's_sign": {"agree": 2, "disagree": 0, "too_close_to_tell": 1}, "on_each_pair's_order": {"agree": 3, "disagree": 0}, "mean_difference": -0.203, "mean_absolute_difference_as_percent_of_the_mean_size": 32.3, "mean_absolute_difference_in_changes_between_members_as_percent_of_their_mean_size": 8.9}, "rev-vdW-DF2 against r²SCAN+rVV10": {"on_each_member's_sign": {"agree": 3, "disagree": 0}, "on_each_pair's_order": {"agree": 3, "disagree": 0}, "mean_difference": -0.01, "mean_absolute_difference_as_percent_of_the_mean_size": 2.6, "mean_absolute_difference_in_changes_between_members_as_percent_of_their_mean_size": 4.0}, "ωB97M-V against r²SCAN+rVV10": {"on_each_member's_sign": {"agree": 3, "disagree": 0}, "on_each_pair's_order": {"agree": 3, "disagree": 0}, "mean_difference": -0.0633, "mean_absolute_difference_as_percent_of_the_mean_size": 10.1, "mean_absolute_difference_in_changes_between_members_as_percent_of_their_mean_size": 5.6}, "RPBE against r²SCAN+rVV10": {"on_each_member's_sign": {"agree": 3, "disagree": 0}, "on_each_pair's_order": {"agree": 3, "disagree": 0}, "mean_difference": 0.107, "mean_absolute_difference_as_percent_of_the_mean_size": 16.9, "mean_absolute_difference_in_changes_between_members_as_percent_of_their_mean_size": 8.9}}}]}